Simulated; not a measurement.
{"formula": "Ba4AgAu2", "space_group": "Pnma", "property": "Bader charges", "method": {"name": "r²SCAN, with Bader's analysis of the density", "program": "our DFT code", "known_error": "In our tests on over 100 crystals, our DFT code's and VASP's mean charges of an element differed by 0.01 e in the median, and by about 0.3 e at most, in perchlorates, where our DFT code's match a calculation with all the electrons."}, "notes": ["A Bader charge is not an oxidation state: in a salt it's usually smaller, and in an alloy it also counts how the atoms share the space.", "Our own script averages the atoms' charges, and gives any maximum of the density on a bond between two like atoms of a non-metal or metalloid to those atoms.", "Electrons between the atoms, as in an electride, count as an atom's unless the density has a maximum there.", "The values leave out spin–orbit coupling."], "structure": {"cell": {"a": 15.717, "b": 4.663, "c": 15.863}, "sites": [["Ba", "4c", 0.0303, 0.25, 0.1223], ["Ba", "4c", 0.2125, 0.25, 0.7441], ["Ba", "4c", 0.2551, 0.25, 0.4774], ["Ba", "4c", 0.4658, 0.25, 0.8845], ["Ag", "4c", 0.3693, 0.25, 0.0898], ["Au", "4c", 0.1076, 0.25, 0.925], ["Au", "4c", 0.1508, 0.25, 0.2981]], "relaxed_in": "r²SCAN", "starting_structure": "a calculated one from the Alexandria database"}, "values": {"mean_charges_e": {"Ba": 1.12, "Ag": -1.39, "Au": -1.54}, "mean_basin_volumes_Å3": {"Ba": 35.7, "Ag": 51.3, "Au": 48.2}}, "ground_state": {"method": "r²SCAN", "program": "our DFT code", "energy_above_hull_meV_per_atom": 26, "magnetic_order": "none"}, "run_times": {"this_property": ["Our DFT code, r²SCAN single point with Bader charges (28 atoms, 96 k-points): 90 s on 16 vCPUs (Intel Xeon)."]}}